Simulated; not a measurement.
{"material": "amorphous Sn₀.₇Ta₀.₃O₂.₁₅ on GaN", "family": "amorphous insulators on GaN and silicon carbide", "design": {"channel": "GaN", "host": "Sn", "guest": "Ta", "share": 0.3, "nitrogen": 0}, "what": "band alignment of amorphous Sn₀.₇Ta₀.₃O₂.₁₅ on GaN(0001)", "method": "The line-up is the mean of 10 stacks in r²SCAN, and the insulator's edges are the median of 6 vibrating cells in dielectric-dependent PBE0. All were quenched with the learned potential PET-MAD. The channel's edges are HSE06's, with spin–orbit coupling. The code is our DFT code, but for the channel's lattice and spin–orbit shift and the permittivity, which are VASP's. The interfaces are abrupt, with no interlayer. A stack has a gap if r²SCAN gives it over 0.3 eV at its one k-point. The others are averaged in, and the barriers are unsound if they are the majority. The optical permittivity is from r²SCAN in VASP.", "check_against_measurements": {"summary": "Barriers for holes were compared with 18 photoemission values from three groups, mostly of simple oxides on GaN. A change of insulator within one group's values was 0.63 eV off, against 1.03 eV for predicting no change, but among the metal oxides alone it was hardly better than predicting no change. Barriers for electrons failed the same check (1.6 eV off, no better than no change), and oxynitrides, the interface's own dipole and the other properties are unchecked.", "properties": {"barrier for holes": {"bar": "missed, with an error in a change of 0.63 eV, where 0.5 was allowed and predicting no change gives 1.03", "least_change_taken_as_resolved": "0.65 eV"}}, "failed": {"barrier for electrons": "an error in a change of 1.63 eV, against a bar of 0.50 and 1.60 for predicting no change"}}, "known_limit": "Against 12 measured cases on GaN and SiC, ten of this method's conduction edges were within about 0.8 eV, as often high as low. MgO's was about 3 eV too low, and that of an oxide of Al and Ti 1.5 eV too high. So a change in the barrier for electrons between insulators was no better than predicting none.", "caveats": ["By our own rule, a cell is partly crystallised if its cations' strongest Bragg peak is over half a perfect crystal's. Glassy ones have 0.15 to 0.4 of it, and some lie between.", "The hybrid's gaps of these glasses can miss those of real films by about 2 eV either way. Silica's is 9.9 eV against a measured 8.9 (Afanas'ev and Stesmans, 2000), and MgO's barriers on GaN are 2.3 eV for holes and 0.1 for electrons, against a measured 1.2 and 2.8 (Supardan and colleagues, 2019)."], "percent_of_stacks_with_a_gap": 100.0, "channel_gap_ev": 3.154, "values": {"electron_barrier_ev": -0.328, "hole_barrier_ev": 1.304, "insulator_gap_ev": 4.13, "density_g_cm3": 6.487, "optical_permittivity": 3.886}, "standard_errors_of_sampling": {"electron_barrier_ev": 0.081, "hole_barrier_ev": 0.094, "insulator_gap_ev": 0.093, "density_g_cm3": 0.138, "optical_permittivity": 0.068}, "partly_crystallised_but_counted_with_the_rest": {"stacks": "0 of 10", "cells_of_the_glass": "0 of 6"}, "definitions": "The barrier for holes is the channel's valence edge less the insulator's, and that for electrons is the insulator's conduction edge less the channel's. By our own rule, the glass's valence edge passes over one filled level for every 20 anions, which in oxides usually puts it 0.2 to 0.7 eV under the highest, and with nitrogen can put it further. Its conduction edge passes over up to as many empty levels that are spread over fewer than ten atoms.", "run_times": ["r²SCAN and HSE06 on the channel's crystal in our DFT code (4 atoms): 11 s on 16 vCPUs (Intel Xeon).", "melt, quench and vibrations of the glass with PET-MAD, 6 runs (104 atoms): 1,802 to 2,399 s each on 4 vCPUs (AMD EPYC).", "r²SCAN relaxation of the glass in our DFT code, 6 runs (104 atoms): 273 to 554 s each on 16 vCPUs (Intel Xeon).", "levels of the glass in our DFT code, once with HSE06 and twice with dielectric-dependent PBE0, 6 runs (104 atoms): 422 to 854 s each on 16 vCPUs (Intel Xeon).", "melt and quench of the insulator on the channel with PET-MAD, 10 runs (284 atoms): 548 to 3,017 s each on 16 vCPUs (AMD EPYC, Intel Xeon).", "r²SCAN relaxation of the stack in our DFT code, 10 runs (374 atoms): 491 to 1,434 s each on 16 vCPUs (Intel Xeon)."]}